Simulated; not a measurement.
{"formula": "BaMo6Te3S3", "space_group": "P-6", "property": "relaxed structure and formation energy", "method": {"name": "r²SCAN+rVV10", "program": "dft"}, "notes": ["A learned potential took the relaxation's first steps, and DFT finished it. No distortion of lower symmetry was looked for, except any that an order of spins or orbitals brings, so the crystal may be unstable against one.", "The values with spin–orbit coupling rest on a further run, with no atom moved. All the others leave it out.", "The hull is built from a list of measured and predicted phases of these elements, in the same method. Most of those were relaxed by a learned potential and then loosely by DFT, which in a few left the potential's cell as it was.", "In our tests the cohesive energies of 22 transition metals missed by 0.4 eV per atom on average, and a compound carries its elements' errors in proportion.", "A label such as Mo1 counts that element's sites, in the structure's order.", "The formation energy is relative to bcc Ba, bcc Mo, trigonal Te and orthorhombic S₈.", "Our list of phases has no other structure of this formula, so none was compared."], "caution": "Some of these results are doubtful; see the notes after them.", "structure": {"cell": {"a": 9.105, "c": 4.491}, "sites": [["Ba", "1a", 0, 0, 0], ["Mo", "3j", 0.1685, 0.4991, 0], ["Mo", "3k", 0.1637, 0.6648, 0.5], ["Te", "3k", 0.3299, 0.0275, 0.5], ["S", "3j", 0.0188, 0.6608, 0]], "relaxed_in": "r²SCAN+rVV10", "before_relaxation": {"source": "a calculated one, made by putting other elements into a structure from the Materials Project or the Crystallography Open Database and relaxing it with the learned potential PET-OMat", "space_group": "P-6", "cell": {"a": 9.278, "c": 4.525}, "sites": [["Ba", "1a", 0, 0, 0], ["Mo", "3j", 0.1715, 0.5008, 0], ["Mo", "3k", 0.1642, 0.6635, 0.5], ["Te", "3k", 0.3262, 0.0176, 0.5], ["S", "3j", 0.023, 0.6595, 0]]}}, "values": {"formation_energy_eV_per_atom": -0.754, "energy_above_hull_meV_per_atom": 24, "cohesive_energy_eV_per_atom": 4.98, "band_gap_eV": 0.0, "states_at_fermi_level_per_eV_per_atom": 0.013, "unenhanced_sommerfeld_coefficient_mJ_per_K2_per_mol_of_atoms": 0.03, "density_g_per_cm3": 6.14, "volume_Å3_per_atom": 24.8, "magnetic_order": "none", "formation_energy_with_spin_orbit_eV_per_atom": -0.749, "band_gap_with_spin_orbit_eV": 0.0, "states_at_fermi_level_with_spin_orbit_per_eV_per_atom": 0.012, "dimensions_of_bonding": 3, "is_polar": false, "nearest_neighbours_Å": {"Mo–S": 2.46, "Mo–Te": 2.86, "Ba–S": 3.18}, "neighbours": {"Ba": "3 S at 3.18 Å and 6 Te at 3.66 Å", "Mo1": "2 S at 2.46 Å, 6 Mo (2 at 2.62, 2 at 2.71 and 2 at 2.72 Å) and 2 Te at 2.87 Å", "Mo2": "2 S at 2.60 Å, 6 Mo (2 at 2.66, 2 at 2.71 and 2 at 2.72 Å) and 2 Te at 2.86 Å", "Te": "4 Mo (2 at 2.86 and 2 at 2.87 Å) and 2 Ba at 3.66 Å", "S": "4 Mo (2 at 2.46 and 2 at 2.60 Å) and 1 Ba at 3.18 Å"}, "lowest_mixture_of_other_formulas": [{"formula": "BaMo6Te6", "space_group": "P-6", "share_of_atoms": 0.5, "formation_energy_eV_per_atom": -0.562, "structure_is_from": "the Materials Project"}, {"formula": "BaMo6S8", "space_group": "R-3", "share_of_atoms": 0.247, "formation_energy_eV_per_atom": -1.069, "structure_is_from": "the Materials Project"}, {"formula": "Ba2Mo6S9", "space_group": "P6_3mc", "share_of_atoms": 0.187, "formation_energy_eV_per_atom": -1.247, "structure_is_from": "the Materials Project"}, {"formula": "Mo", "share_of_atoms": 0.066}], "energy_above_that_mixture_meV_per_atom": 24}, "notes_on_the_results": {"notes": ["The states at the Fermi level are averaged over about 0.1 eV. The mesh of k-points doesn't resolve so few, so they and the Sommerfeld coefficient are only rough.", "Through its 6 Te and 3 S, Ba shares faces with 2 Ba and 3 Mo, edges with 6 Mo, and corners with 15 Mo. Through its 2 Te and 2 S, Mo1 shares a face with 1 Ba, edges with 4 Mo, and corners with 3 Ba and 4 Mo (Mo–S/Te–Mo 64 to 103°). Through its 2 Te and 2 S, Mo2 shares edges with 2 Ba and 4 Mo, and corners with 2 Ba and 4 Mo (Mo–Te/S–Mo 55 to 120°).", "No lower state came from starting with parallel spins.", "Any gap is under 0.05 eV, as the valence and conduction bands touch or nearly do.", "With spin–orbit coupling any gap is at most 0.04 eV.", "Its bands, in r²SCAN+rVV10, touch or overlap only slightly, and that functional can close a real gap."], "on_the_method": {"known_error": "On compounds with a large volume per atom in our tests, it missed measured formation enthalpies by 0.06 eV per atom and volumes by 1.7% on average. Its competing phases and elements may have used any of our builds. Put on one zero, their energies agreed within 0.13 meV per atom in nine of ten, but about one magnetic run in fifty ended in another state."}}, "run_times": {"relaxation_and_ground_state": ["The learned potential PET-MAD, first guess at the structure, which DFT may not use (13 atoms): 13 s on 4 vCPUs (Intel Xeon).", "r²SCAN+rVV10 single point, 2 runs (13 atoms): 5 s (45 k-points, spin-polarised) and 6 s (160 k-points) on 16 vCPUs (AMD EPYC).", "r²SCAN+rVV10 single point, 4 runs (13 atoms): from 16 s (128 k-points, spin-polarised, light settings) to 39 s (396 k-points) on 4 vCPUs, summing to 1.7 min.", "r²SCAN+rVV10 relaxation (13 atoms, 112 k-points, 6 steps): 21 s on 4 vCPUs (AMD EPYC 9R45).", "r²SCAN+rVV10 single point with band energies, 2 runs (13 atoms, 112 k-points): 15 s (bands at 8 k-points) and 35 s (bands at 58 k-points) on 4 vCPUs.", "r²SCAN+rVV10 single point with band energies (13 atoms, 112 k-points, bands at 287 k-points): 23 s on 16 vCPUs (AMD EPYC).", "r²SCAN+rVV10 single point with density of states (13 atoms, 112 k-points, 896-point k-mesh for the density of states): 38 s on 4 vCPUs (Intel Xeon 6975P-C).", "r²SCAN+rVV10+SOC single point with density of states (13 atoms, 112 k-points, 896-point k-mesh for the density of states): 54 s on 16 vCPUs (Intel Xeon).", "r²SCAN+rVV10+SOC single point with band energies (13 atoms, 112 k-points, bands at 10 k-points): 16 s on 16 vCPUs (AMD EPYC).", "Together these used 43 vCPU-minutes."]}}